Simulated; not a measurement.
{"formula": "TbAgTe2", "space_group": "P-42_1m", "property": "Raman spectrum", "method": {"name": "harmonic modes at Γ, from force constants by displacements in r²SCAN+rVV10, and Born charges and Raman tensors by perturbation theory in r²SCAN, with Placzek's formula for a powder's areas at 532 nm and 300 K, off resonance", "program": "Our DFT code, with our own scripts for the modes, their symmetries and their areas", "known_error": "In our tests on 40 insulators, half of 110 measured Raman lines were met within 1.4%, and nine in ten within 7%; the line of largest area was the one that is measured strongest in 8 of 10 crystals (whose spectra we took from memory), and no efficiency was set against a measured one."}, "notes": ["Strongest means of largest area. Widths aren't calculated, and a narrow line may stand taller.", "Only a few kinds of bond are examined in naming a mode's motion, so it may also stretch others.", "Our tests of these vibrations against measurement had no crystal with a partly filled 4f shell in the core.", "Stability away from Γ wasn't calculated.", "The values leave out spin–orbit coupling.", "The remaining notes are on the crystal's structure and ground state.", "Tb is calculated as trivalent, with its 4f electrons held in the core, so their moment and levels are left out. Its PAW file is pslibrary's, regenerated with an added f projector that was set by agreement with VASP.", "r²SCAN+rVV10 puts Cu's and Ag's filled d levels too high, so such a compound's gap is typically 0.6 to 1.1 eV too narrow, and can close.", "The ground state's values with spin–orbit coupling are our DFT code's without it, plus the changes that VASP finds in r²SCAN, since our DFT code can't add it with our PAW files that hold 4f electrons in the core."], "caution": "Some of these results are doubtful; see the notes after them.", "structure": {"cell": {"a": 7.106, "c": 4.643}, "sites": [["Ag", "2a", 0, 0, 0], ["Tb", "2c", 0, 0.5, 0.1949], ["Te", "4e", 0.2031, 0.7031, 0.7099]], "relaxed_in": "r²SCAN+rVV10", "starting_structure": "a calculated one from the Materials Project"}, "values": {"lines_allowed_by_symmetry": 14, "strongest_line_cm-1": 130, "strongest_line_percent_of_area": 47, "strongest_line_efficiency_1e-9_per_cm_per_sr": 3100, "total_efficiency_1e-9_per_cm_per_sr": 6500, "lines": [{"frequency_cm-1": 40, "symmetry": "E", "area_percent_of_strongest": null, "kinetic_energy_and_motion": "Ag 42%, Tb 29%, Te 28%"}, {"frequency_cm-1": 40, "symmetry": "B1", "area_percent_of_strongest": null, "kinetic_energy_and_motion": "Ag 66%, Te 34%"}, {"frequency_cm-1": 54, "symmetry": "A1", "area_percent_of_strongest": 5, "kinetic_energy_and_motion": "Tb 64%, Te 36%"}, {"frequency_cm-1": 67, "symmetry": "E", "area_percent_of_strongest": "<1", "kinetic_energy_and_motion": "Ag 81%, Te 16%"}, {"frequency_cm-1": 74, "symmetry": "B2", "area_percent_of_strongest": 12, "kinetic_energy_and_motion": "Ag 76%, Tb 19%"}, {"frequency_cm-1": 79, "symmetry": "B1", "area_percent_of_strongest": "<1", "kinetic_energy_and_motion": "Te 66%, Ag 34%; stretches Ag–Te"}, {"frequency_cm-1": 102, "symmetry": "E", "area_percent_of_strongest": 66, "kinetic_energy_and_motion": "Tb 47%, Te 47%"}, {"frequency_cm-1": 109, "symmetry": "E", "area_percent_of_strongest": 11, "kinetic_energy_and_motion": "Te 55%, Ag 35%; stretches Ag–Te"}, {"frequency_cm-1": 118, "symmetry": "B2", "area_percent_of_strongest": 2, "kinetic_energy_and_motion": "Tb 49%, Te 48%; stretches Tb–Te"}, {"frequency_cm-1": 128, "symmetry": "E", "area_percent_of_strongest": "<1", "kinetic_energy_and_motion": "Tb 47%, Te 41%; stretches Tb–Te"}, {"frequency_cm-1": 130, "symmetry": "A1", "area_percent_of_strongest": 100, "kinetic_energy_and_motion": "Te 74%, Tb 26%; stretches Tb–Te"}, {"frequency_cm-1": 134, "symmetry": "A1", "area_percent_of_strongest": 8, "kinetic_energy_and_motion": "Te 90%; stretches Tb–Te"}, {"frequency_cm-1": 146, "symmetry": "E", "area_percent_of_strongest": 7, "kinetic_energy_and_motion": "Te 64%, Tb 34%; stretches Tb–Te"}, {"frequency_cm-1": 154, "symmetry": "B2", "area_percent_of_strongest": "<1", "kinetic_energy_and_motion": "Te 98%; stretches Tb–Te"}], "optical_modes_by_where_symmetry_allows_them": {"Raman": "3A1 + 2B1", "Raman and infrared": "3B2 + 6E", "neither Raman nor infrared": "A2"}, "mean_electronic_permittivity": 9.96}, "ground_state": {"method": "r²SCAN+rVV10", "program": "our DFT code", "energy_above_hull_meV_per_atom": 0, "magnetic_order_without_4f_moments": "none"}, "repeats": [{"of": "the Raman spectrum", "report": ["Where the record gives no value, any figure that this repeat has for it isn't a value either.", "The force constants were calculated again, by displacements in VASP with r²SCAN+rVV10, on the first calculation's structure, with no atom relaxed again. The highest mode lies at 155 cm⁻¹. The line at 130 cm⁻¹ moves to 129. The strengths weren't repeated, so the choice of the strongest line is the first calculation's. They would be compared in PBEsol, whose gap here is under the 1 eV that VASP's permittivity needs to settle.", "The f projector that our DFT code uses for Tb was set by agreement with VASP, so the two codes aren't wholly independent here.", "A value that rests on strengths which weren't repeated (here the scattering efficiency of the strongest Raman line above 50 cm⁻¹; the scattering efficiency of all the Raman lines above 50 cm⁻¹, longitudinal ones aside; the share of the strongest Raman line in the spectrum's area) isn't checked by this."], "run_times": {"this_calculation": ["Our DFT code, r²SCAN+rVV10 finite-difference Γ-point phonons with their ground state (8 atoms, 350 k-points): 6.8 min on 16 vCPUs (Intel Xeon).", "Our DFT code, PBEsol DFPT Raman tensors and χ⁽²⁾ with their ground state, 2 runs (8 atoms): 9.6 min (80 k-points, 640-point k-mesh for the field's response in a reduced basis) and 18 min (175 k-points, 1,400-point k-mesh for the field's response in a reduced basis) on 16 vCPUs (Intel Xeon)."]}}], "notes_on_the_results": {"notes": ["Its lines under 50 cm⁻¹ aren't counted among the strongest, in the shares or in the efficiencies. They lie close to the laser's own line, and their areas go nearly as the inverse square of an unsure frequency. As calculated, and in percent of the strongest line above 50 cm⁻¹, those areas are 141 at 40 and 2 at 40 cm⁻¹.", "The line at 102 cm⁻¹ is 66% as strong as the strongest, so the calculation's error could make them change places.", "In the vibration at 130 cm⁻¹, with the largest move of an atom taken as 0.1 Å, the first-order changes of length include +0.05 Å for Ag–Te (2.89 Å long) and −0.15 to +0.11 Å for Tb–Te (3.02 to 3.14 Å long, and changing most at 3.14).", "With a least direct gap of only 1.09 eV in r²SCAN+rVV10, the Raman strengths are rough, and in our test a gap of 1.2 eV gave ZnO the wrong strongest line. They grow fast as a gap narrows, so any error in the gap shows in them, and a laser of 2.33 eV that is near the real gap, or above it, gives other strengths, by resonance.", "Polar modes are given at their transverse frequencies, with only the Raman area that is scattered within about 15 cm⁻¹ of those. Their longitudinal and oblique waves scatter at other frequencies, up to 172 cm⁻¹, and are left out of the lines, the total and the shares."]}, "run_times": {"this_property": ["Our DFT code, r²SCAN+rVV10 finite-difference Γ-point phonons with their ground state (8 atoms, 90 k-points): 2.0 min on 16 vCPUs (AMD EPYC).", "Our DFT code, r²SCAN DFPT permittivity and Born charges with their ground state (8 atoms, 90 k-points, 1,400-point k-mesh for the field's response in a reduced basis): 2.2 min on 16 vCPUs (AMD EPYC).", "Our DFT code, r²SCAN DFPT Raman tensors and χ⁽²⁾ with their ground state (8 atoms, 80 k-points, 640-point k-mesh for the field's response in a reduced basis): 20 min on 16 vCPUs (Intel Xeon).", "Together these used 6.3 vCPU-hours."]}}